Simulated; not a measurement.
{"formula": "Ag2Ga2Se3S", "space_group": "C2", "property": "dielectric response", "method": {"name": "r²SCAN perturbation theory, at 0 K", "program": "dft", "known_error": "In our tests against measurements, in r²SCAN, electronic permittivities over 5, in transition metals' compounds, were typically 16% too high (12 crystals), and static ones under 20 in those compounds were 13% off (10, mostly measured at room temperature)."}, "notes": ["In our tests on crystals that have gaps under 1.5 eV and no Pb or Bi, the electronic permittivity was up to 40% off.", "The indices and the reflectance, at normal incidence, hold well below the gap and above the vibrations, and the polarisability is by Clausius and Mossotti's relation. A single permittivity is a mean over directions, and the single index and the reflectance follow from the mean electronic permittivity. The principal indices are listed lowest first, and the birefringence is their spread.", "Tensors have x along a and y in the plane of a and b, and a Born tensor is that of the atom at its site's listed position, with a row for each direction of the field. An element's sites are numbered in the structure's order.", "The listed frequencies are harmonic, at Γ and transverse, with each degenerate set given once. Stability away from Γ wasn't calculated.", "The static permittivity is for a cell that keeps its shape, so it leaves out any part from a piezoelectric strain.", "The remaining notes are on the crystal's structure and ground state.", "r²SCAN puts Cu's and Ag's filled d levels too high, so such a compound's gap is typically 0.6 to 1.1 eV too narrow, and can close."], "caution": "Some of these results are doubtful; see the notes after them.", "values": {"static_permittivity": 10.3, "electronic_permittivity": 7.33, "ionic_permittivity": 2.99, "refractive_index": 2.71, "principal_refractive_indices": [2.674, 2.718, 2.728], "birefringence": 0.055, "reflectance_below_the_gap": 0.212, "electronic_polarisability_Å3_per_formula_unit": 31.0, "static_permittivity_tensor": [[10.2, 0, 0.1], [0, 10.4, 0], [0.1, 0, 10.4]], "electronic_permittivity_tensor": [[7.15, 0, -0.01], [0, 7.44, 0], [-0.01, 0, 7.39]], "born_charges_e": [{"site": "Ag", "mean": 1.15, "tensor": [[1.05, 0.03, -0.12], [0, 1.2, 0.08], [-0.13, -0.05, 1.18]]}, {"site": "Ga", "mean": 2.73, "tensor": [[2.8, 0.05, 0.05], [-0.08, 2.7, 0.32], [0.09, -0.33, 2.7]]}, {"site": "Se1", "mean": -1.87, "tensor": [[-1.25, 0, -0.13], [0, -1.71, 0], [-0.3, 0, -2.66]]}, {"site": "Se2", "mean": -1.87, "tensor": [[-1.75, 0.56, -0.15], [0.64, -2.13, 0.32], [-0.09, 0.31, -1.74]]}, {"site": "S", "mean": -2.15, "tensor": [[-2.95, 0, 0.56], [0, -1.84, 0], [0.58, 0, -1.65]]}], "infrared_active_frequencies_cm-1": [25, 34, 54, 57, 83, 85, 125, 134, 146, 151, 157, 162, 197, 211, 219, 239, 242, 243, 245, 309, 338], "permittivity_that_each_adds": [0.12, 0.05, 0.04, 0.01, 0.12, 0.02, 0.15, 0.11, 0.4, 0.07, 0.04, 0.03, 0.0, 0.2, 0.23, 0.14, 0.37, 0.32, 0.12, 0.12, 0.31], "other_optical_frequencies_cm-1": [], "highest_polar_longitudinal_frequency_cm-1": 362}, "structure": {"cell": {"a": 12.29, "b": 6.012, "c": 5.885, "beta": 118.44}, "sites": [["Ag", "4c", 0.1138, 0, 0.827], ["Ga", "4c", 0.1246, 0.4961, 0.3762], ["Se", "2a", 0, 0.7206, 0], ["Se", "4c", 0.2428, 0.2357, 0.2697], ["S", "2b", 0, 0.3004, 0.5]], "relaxed_in": "r²SCAN", "starting_structure": "a calculated one from the Materials Project"}, "ground_state": {"method": "r²SCAN", "program": "dft", "energy_above_hull_meV_per_atom": 2, "magnetic_order": "none"}, "notes_on_the_results": {"notes": ["The least direct gap is only 1.07 eV in r²SCAN, whose gaps are usually too narrow, so the electronic permittivity and the figures that follow from it may be too large. In our tests r²SCAN's ε∞ was 7% above measurement in GaAs, but 29% in Cu₂O, whose band edge has d states.", "Of the 2.99 that the ions add to the mean permittivity, 0.40 comes from the vibration at 146 cm⁻¹ (kinetic energy 72% Se and 19% Ag), 0.37 from that at 242 cm⁻¹ (48% Ga and 44% Se) and 0.32 from that at 243 cm⁻¹ (54% Se and 46% Ga). The lowest vibration that adds 0.1 or more is at 25 cm⁻¹ (75% Ag and 18% Se), and adds 0.12. The polar vibrations' mean frequency, weighted by what each adds and taken over inverse squares, is 94 cm⁻¹.", "The lowest optical vibration's kinetic energy is 75% Ag and 18% Se, and the highest one's 84% S and 15% Ga."]}, "run_times": {"this_property": ["r²SCAN DFPT Γ-point phonons, permittivity and Born charges with their ground state (8 atoms, 135 k-points, 864-point k-mesh for the field's response in a reduced basis): 16 min on 16 vCPUs (AMD EPYC)."]}}